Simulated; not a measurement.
{"formula": "CuVF6", "space_group": "I4/mmm", "property": "phonon spectrum", "method": {"name": "harmonic phonons by finite displacements in r²SCAN", "program": "Our DFT code for the forces and phonopy 4.13 for the dynamical matrices, with our own scripts for the force constants, their interpolation and the sums", "known_error": "In our tests of r²SCAN, 11 of 136 crystals with a measured structure had an imaginary mode, and in 7 crystals whose lowest mode was at 20i to 73i cm⁻¹, VASP's lay within 9 cm⁻¹ of it. Those tests had phonopy's usual interpolation, and not this one, which hasn't been tested against measurement. It's least sure for the softest sound waves, which it can make too stiff or too soft, above all in layers, chains or molecules."}, "notes": ["The force constants are from frozen waves at 4 distinct wavevectors, on a superlattice that is at least 10 Å across.", "The zone's boundary is listed only where a wave doubles the cell.", "A negative frequency is an imaginary one.", "Wavevectors q are in the reciprocal axes of the conventional cell.", "The remaining notes are on the crystal's structure and ground state.", "r²SCAN can choose the wrong magnetic order, or give one to a crystal that really has none."], "caution": "Some of these results are doubtful; see the notes after them.", "structure": {"cell": {"a": 5.342, "c": 8.092}, "sites": [["Cu", "2a", 0, 0, 0], ["V", "2b", 0, 0, 0.5], ["F", "4e", 0, 0, 0.2805], ["F", "8h", 0.2509, 0.2509, 0]], "relaxed_in": "r²SCAN", "starting_structure": "a calculated one from the Open Quantum Materials Database"}, "values": {"has_imaginary_modes": true, "most_imaginary_frequency_cm-1": -77, "most_imaginary_at": "Γ", "highest_frequency_cm-1": 727, "optical_frequencies_at_gamma_cm-1": [-77, -55, -55, 134, 151, 151, 160, 234, 234, 263, 263, 265, 280, 378, 378, 466, 517, 553, 553, 649, 659], "frequencies_at_zone_boundary_cm-1": {"q = (0, 0, 1)": [-77, 43, 43, 81, 81, 106, 137, 163, 167, 167, 232, 232, 243, 243, 267, 282, 386, 386, 466, 554, 554, 592, 627, 687], "q = (1/2, 1/2, 0)": [-54, 69, 82, 92, 115, 118, 166, 168, 169, 185, 187, 209, 211, 243, 265, 272, 390, 406, 489, 554, 558, 595, 636, 661], "q = (1/2, 0, 1/2)": [50, 66, 74, 103, 111, 126, 137, 155, 164, 210, 217, 245, 256, 259, 269, 275, 307, 344, 453, 544, 560, 595, 648, 727]}, "dispersion_cm-1": {"(ζ, 0, 0)": {"ζ = 0": [-77, -55, -55, 0, 0, 0, 134, 151, 151, 160, 234, 234, 263, 263, 265, 280, 378, 378, 465, 517, 553, 553, 649, 659], "ζ = 1/4*": [-40, -24, 26, 31, 77, 109, 137, 148, 158, 164, 236, 251, 253, 261, 264, 279, 346, 358, 460, 521, 556, 584, 656, 676], "ζ = 1/2*": [45, 45, 85, 108, 111, 132, 134, 149, 157, 209, 217, 247, 254, 258, 269, 280, 307, 341, 454, 528, 558, 628, 670, 682], "ζ = 3/4*": [26, 69, 73, 87, 118, 119, 123, 157, 160, 169, 231, 247, 247, 248, 254, 281, 353, 367, 463, 539, 555, 633, 638, 682], "ζ = 1": [-77, 43, 43, 81, 81, 106, 137, 163, 167, 167, 232, 232, 243, 243, 267, 282, 386, 386, 466, 554, 554, 592, 627, 687]}, "(ζ, ζ, 0)": {"ζ = 0": [-77, -55, -55, 0, 0, 0, 134, 151, 151, 160, 234, 234, 263, 263, 265, 280, 378, 378, 465, 517, 553, 553, 649, 659], "ζ = 1/8*": [-55, -49, -33, 21, 33, 92, 136, 152, 155, 159, 231, 247, 259, 262, 264, 279, 348, 382, 463, 519, 555, 568, 652, 668], "ζ = 1/4*": [-55, 36, 62, 63, 84, 133, 140, 155, 163, 172, 220, 244, 249, 258, 265, 277, 327, 388, 468, 525, 558, 589, 659, 674], "ζ = 3/8*": [-54, 56, 83, 84, 124, 137, 139, 161, 176, 178, 202, 210, 224, 249, 265, 274, 378, 390, 484, 540, 556, 596, 656, 661], "ζ = 1/2": [-54, 69, 82, 92, 115, 118, 166, 168, 169, 185, 187, 209, 211, 243, 265, 272, 390, 406, 489, 554, 558, 595, 636, 661]}, "(0, 0, ζ)": {"ζ = 0": [-77, -55, -55, 0, 0, 0, 134, 151, 151, 160, 234, 234, 263, 263, 265, 280, 378, 378, 465, 517, 553, 553, 649, 659], "ζ = 1/4*": [-76, -44, -44, 18, 18, 52, 140, 154, 154, 160, 234, 234, 260, 260, 265, 278, 381, 381, 464, 526, 554, 554, 630, 682], "ζ = 1/2*": [-76, 27, 27, 39, 39, 94, 141, 160, 160, 161, 235, 235, 253, 253, 266, 278, 385, 385, 463, 549, 556, 556, 621, 698], "ζ = 3/4*": [-76, 40, 40, 70, 70, 112, 133, 163, 165, 165, 233, 233, 246, 246, 266, 281, 386, 386, 465, 555, 555, 579, 622, 695], "ζ = 1": [-77, 43, 43, 81, 81, 106, 137, 163, 167, 167, 232, 232, 243, 243, 267, 282, 386, 386, 466, 554, 554, 592, 627, 687]}}, "density_of_states": {"bin_width_cm-1": 40, "percent_of_modes": [2, 9, 8, 12, 9, 8, 17, 1, 3, 4, 0, 4, 1, 8, 3, 4, 3, 3, 0], "percent_imaginary": 2.5}, "mean_frequency_cm-1": null, "zero_point_energy_meV_per_atom": null, "vibrational_entropy_J_per_K_mol_atoms": null, "isochoric_heat_capacity_J_per_K_mol_atoms": null}, "ground_state": {"method": "r²SCAN", "program": "our DFT code", "energy_above_hull_meV_per_atom": 33, "magnetic_order": "antiferromagnetic"}, "notes_on_the_results": {"notes": ["For the interpolation, each force constant is shared among its pair's periodic images, with weights that fall as the seventh power of their distance, and the shares are then adjusted to meet Born and Huang's conditions of rotational invariance and zero stress. That leaves the modes at the superlattice's own wavevectors as they were calculated.", "With so small a gap the electrons are smeared by 0.15 eV, as a metal's are, which can put some of them across it.", "The band gap in r²SCAN is too small for Born charges, so the LO–TO splitting is left out near Γ, and the top of each band of modes may be too low. So may the highest frequency, and any gap between the bands may be too wide or not be real.", "There are imaginary modes at 3 of the 4 wavevectors that were calculated. The lowest calculated mode is 77i cm⁻¹ at Γ. It has 100% of its kinetic energy on F, and moves the atoms mostly perpendicular to c. F moves furthest. So the crystal would distort at 0 K, unless zero-point motion prevents it. Heat can make such a structure stable, which harmonic phonons can't show.", "The sums over the modes don't count as values, since they need every mode to be real. With every imaginary mode, which is 2.5% of all, taken as a real one of the same size, the sums over the zone give a mean frequency of 284 cm⁻¹, a zero-point energy of 52.9 meV per atom, and at 298 K an entropy of 26.6 and a heat capacity of 20.6 J/(K·mol of atoms). The lowest gap in the spectrum runs from 282 to 307 cm⁻¹.", "The forces are those of its calculated antiferromagnetic order at 0 K.", "The dispersion's lines are in the reciprocal axes of the conventional cell, and run from Γ up to the wave that doubles the primitive cell. A point with * is interpolated, which is least sure for the lowest branches, and can make a real mode imaginary, or an imaginary one real. Without the LO–TO splitting, its longitudinal modes may be too low at ζ = 0, and any interpolated point is less sure.", "The remaining notes are on the crystal's structure and ground state.", "The crystal's relaxation began in space group Fm-3m with 8 atoms in the primitive cell, and didn't keep that symmetry.", "The crystal lies 33 meV per atom above another structure of this formula, one from OQMD in space group P-1.", "Without a U, the gap in r²SCAN of a compound with moments on an open d shell can be several times too narrow."]}, "run_times": {"this_property": ["Our DFT code, r²SCAN single point, 25 runs (spin-polarised): from 27 s (16 atoms, 500 k-points) to 5.0 min (32 atoms, 250 k-points) on 16 vCPUs, summing to 47 min.", "phonopy, phonon spectrum and thermal properties from given force constants (8 atoms): 1 s on 4 vCPUs (Intel Xeon).", "phonopy, phonon spectrum and thermal properties from given force constants (8 atoms): 3 s on 1 vCPU (Intel Xeon).", "phonopy, phonon density of states from given force constants (8 atoms): 1 s on 1 vCPU (Intel Xeon).", "phonopy, phonon dispersion from given force constants (8 atoms): 1 s on 1 vCPU (Intel Xeon).", "Together these used 13 vCPU-hours."]}}